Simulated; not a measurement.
{"formula": "PtSiBi", "space_group": "C2/m", "property": "optical response and colour of a metal", "method": {"name": "r²SCAN", "program": "dft", "known_error": "In our tests on 21 metals, its reflectance near 633 nm missed the measured one by 4 percentage points in the median, but by 19 to 28 in copper, TiN and AuAl₂, and in an earlier test by 38 in VN."}, "notes": ["The spectrum is that of independent particles, without local fields or spin–orbit coupling. The free electrons' damping isn't calculated, but taken as 0.1 eV. The transitions between bands are smeared by 0.1 eV, and their lifetimes, which would smooth peaks and dips, are left out.", "A reflectance is a flat surface's at normal incidence, and the colour is that of its mirror reflection in daylight. They and ε are means over polarisations. The film is free-standing and has that mean ε, and the sunlight is AM1.5G. The sphere is far smaller than the wavelength, and a value for a range is a mean over photon energy. The dip is the lowest clear local minimum from 390 to 750 nm, and its place is only rough.", "The lowest plasmon is taken as the first energy at which ε₁ rises through zero with an ε₂ under 2, or under 5 if that zero is sharp. The strongest peak of energy loss can lie far higher. Over 8 eV ε₁ often grazes zero, so the plasmon can be many eV wide, and another zero could have counted. Its energy hasn't been tested against measurement."], "caution": "The crystal's structure or ground state is in some doubt; see the notes after the results.", "structure": {"cell": {"a": 8.803, "b": 3.867, "c": 7.613, "beta": 96.78}, "sites": [["Pt", "4i", 0.1865, 0, 0.286], ["Si", "4i", 0.3725, 0, 0.5438], ["Bi", "4i", 0.1281, 0, 0.8634]], "relaxed_in": "r²SCAN", "starting_structure": "a calculated one from the Alexandria database"}, "values": {"unscreened_plasma_energy_of_free_electrons_eV": 4.87, "least_unscreened_plasma_energy_over_polarisations_eV": 4.17, "polarisation_of_plasmon_and_onset": "in the direction in which the crystal conducts best", "lowest_plasmon_eV": 17.8, "interband_onset_eV": null, "reflectance_percent": {"450 nm": 53, "550 nm": 57, "633 nm": 56, "650 nm": 57}, "permittivity_at_633_nm": {"ε1": 1.6, "ε2": 25}, "dip_in_reflectance": {"wavelength_nm": 420, "reflectance_percent": 50}, "interband_ε2": {"0.5 eV": 39, "0.75 eV": 29, "1 eV": 29, "1.25 eV": 27, "1.5 eV": 27, "2 eV": 24, "3 eV": 16, "5 eV": 7.8}, "colour_CIELAB": {"L*": 80, "a*": -3, "b*": 3, "C*": 4}, "sunlight_absorbed_by_an_opaque_piece_percent": 41, "daylight_through_a_10_nm_film_percent": 18, "width_of_hyperbolic_range_eV": 0.0, "absorption_of_a_small_sphere_in_water_um2_per_um3": {"400 to 700 nm": 13, "700 to 1350 nm": 4.8}, "mean_interband_ε2_from_800_to_2500_nm": 29}, "ground_state": {"method": "r²SCAN", "program": "dft", "energy_above_hull_meV_per_atom": 99, "magnetic_order": "none"}, "notes_on_the_results": {"notes": ["The free electrons' plasma energy is 4.87 eV (5.8 along b, 4.5 at 27° from c and 4.2 at 34° from a). The plasmon is given for light polarised in the direction in which the crystal conducts best. That polarisation's ε₁ first rises through zero at 1.26 eV, but with an ε₂ of 22 that is too damped to count as a plasmon. The lowest zero that is sharp, or has little loss, is the plasmon at 17.80 eV.", "For light polarised in the direction in which the crystal conducts best, the ε₂ of the transitions between bands is already over 1 at 0.3 eV, the lowest energy that is looked at, so no onset is given. A clear window, in which it stays under 1 just above the plasmon, is looked for only where the plasmon lies under 5 eV.", "At 633 nm, by axis, ε is −1.6 + 19i along b, −0.05 + 25i at 6° from c and 6.3 + 31i nearly perpendicular to the bc plane. Depending on the polarisation, the reflectance runs from 55 to 58%, a contrast of 4 points by the unrounded values.", "The absorption of a small sphere of it in water has no strong, clear peak between 0.5 and 5 eV, but rises to 68 μm² per μm³ by 5 eV. The sphere's plasmon needs ε₁ near −3.5 and a small ε₂.", "From 2.72 eV to 3.57 eV, ε₁ is negative for one polarisation and positive for another, and that is the widest of several such stretches. But to count as hyperbolic it has to be larger in size than ε₂ in both, and no such range is 0.05 eV wide. Within that stretch it comes nearest at 3.04 eV, where ε is −2.5 + 17i at 31° from a and 1.7 + 14i along b.", "The remaining notes are on the crystal's structure and ground state.", "Another structure of this formula, one built by analogy with a form of PtSiSb, in space group Pbca, lies 13 meV per atom below the crystal."]}, "run_times": {"this_property": ["r²SCAN single point with independent-particle optics (6 atoms, 480 k-points, 240-point k-mesh for the optics, 86 bands, k·p interpolation between the k-points): 63 s on 4 vCPUs (AMD EPYC)."]}}